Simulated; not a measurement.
{"formula": "Hf3ZrPt12", "space_group": "P4/mmm", "property": "plasma frequency and Fermi velocity", "method": {"name": "r²SCAN", "program": "The DFT code and BoltzTraP2 26.3.1", "known_error": "In our tests on 28 metals, its plasma frequencies missed the measured ones by 13% in the median and were mostly too high, most of all in the magnets Fe and FeSn, at 1.7 and 2.6 times the measured."}, "notes": ["BoltzTraP2 interpolated the bands from 540 irreducible k-points. The sums over the Fermi surface are at 300 K, without spin–orbit coupling. The plasma frequency is Drude's, unscreened. All electrons are taken to have one mean free path λ, which isn't calculated. Correlations that make electrons heavier are left out."], "structure": {"cell": {"a": 4.009, "c": 16.053}, "sites": [["Hf", "1a", 0, 0, 0], ["Hf", "2g", 0, 0, 0.2497], ["Zr", "1b", 0, 0, 0.5], ["Pt", "1c", 0.5, 0.5, 0], ["Pt", "1d", 0.5, 0.5, 0.5], ["Pt", "2h", 0.5, 0.5, 0.2494], ["Pt", "4i", 0, 0.5, 0.1247], ["Pt", "4i", 0, 0.5, 0.3742]], "relaxed_in": "r²SCAN", "starting_structure": "a calculated one from the Alexandria database"}, "values": {"plasma_frequency_eV": 2.17, "rms_fermi_velocity_1e5_m_per_s": 7.52, "resistivity_times_mean_free_path_1e-16_ohm_m2": 85.7, "lowest_plasma_frequency_eV": 1.93, "highest_plasma_frequency_eV": 2.28, "resistivity_times_mean_free_path_along_best_axis_1e-16_ohm_m2": 78.0, "resistivity_times_mean_free_path_along_worst_axis_1e-16_ohm_m2": 107}, "ground_state": {"method": "r²SCAN", "program": "dft", "energy_above_hull_meV_per_atom": 7, "magnetic_order": "none"}, "notes_on_the_results": {"notes": ["The plasma frequency is 2.28 eV in the ab plane and 1.93 along c, with a root mean square of 2.17. On their own k-mesh, these sums have 0.051 states per eV and atom at the Fermi level.", "The resistivity times λ is 78.0 × 10⁻¹⁶ Ω m² in the ab plane and 107 along c, with a harmonic mean of 85.7."]}, "run_times": {"this_property": ["r²SCAN single point with band energies, 7 runs (16 atoms, 196 k-points): from 12 s (bands at 90 k-points) to 74 s (bands at 540 k-points) on 16 vCPUs, summing to 4.7 min.", "BoltzTraP2, band interpolation and Boltzmann transport, 4 runs (16 atoms, 6 bands): from 4 s (40 irreducible k-points) to 12 s (207 irreducible k-points) on 4 vCPUs (AMD EPYC), summing to 36 s.", "Together these used 77 vCPU-minutes."]}}